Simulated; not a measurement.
{"material": "amorphous SiO₂/largely crystalline HfO₂ with an oxide layer of 75% Ta and 25% Dy", "family": "dipole layers between amorphous silica and largely crystalline hafnia", "design": {"dopant": "Dy", "codopant": "Ta", "share": 75}, "added_cations_1e14_per_cm2": {"Dy": 1.81, "Ta": 5.44}, "method": "Learned potentials made this structure. NEP89 quenched the two films, and PET-MAD relaxed them, and then, with every mass set to 25 u, melted the middle of the stack at 5000 K, held it at 3200 K for 4.5 ps, cooled it to 1400 K in 9 ps and then to 100 K, and relaxed it. r²SCAN in our DFT code at 500 eV (PAW, Γ point, dipole correction) then relaxed it for up to 12 steps, towards 0.12 eV/Å. Atoms tagged 0 stayed where the potentials put them, and those tagged 2 moved as one body. The undoped stacks' and crystalline oxides' values were calculated beforehand in our DFT code, with the same PAW files. A threshold shift is the vacuum step of a blank, which is the same stack with a layer of HfO₂, less this stack's. The learned potential is poor for open 4f shells, so it melted Y in place of Dy, and only the DFT relaxation tells the two apart. There Dy is trivalent, with its 4f electrons held in the core, so their levels are left out of the gap.", "check_against_measurements": "This method missed its check: for six elements, differences between mean shifts were 0.32 V off, where 0.25 was allowed and predicting no change gives 0.44. That supports a large change's direction, and not its size. The other quantities are unchecked. Measured with Dy alone, in other stacks: about −0.25 V from a 1 nm cap, of which an unknown share reached the interface (Van Elshocht et al., Journal of Vacuum Science and Technology B 27, 209, 2009).", "limits": "There is no silicon channel, gate metal or fixed charge, and the layer was put at the interface by hand. The potentials have no explicit long-range electrostatics. PET-MAD's energies favour large dipoles more than r²SCAN's do, so it probably exaggerates differences between layers. The slab's free faces can set its gap. The melt's height is fixed by an assumed volume for each oxide, which the added thickness mostly repeats.", "note": "This is one small glass. Its step scatters from glass to glass by 0.6 to 1.2 V, depending on the layer, so only the mean of many is a prediction. A state's shares are as our DFT code divides it among the atoms, and another division would give other shares.", "caution": "Some of these results are doubtful; see the notes after them.", "zero_of_the_shifts": "The blank only adds HfO₂ to HfO₂, which should shift nothing, yet its vacuum step lies 0.26 ± 0.05 V from that of the stack with no layer, for an unknown cause. So the zero of these shifts is unsure by about that much, and those from the blank were mostly more negative than the measured ones. This layer's mean shift is negative from the blank and positive from the stack with no layer, so the calculation doesn't show which way it moves a threshold.", "threshold_shift_of_all_cells_V": {"mean": -0.129, "standard_error": 0.079, "cells": 127, "mean_from_the_stack_with_no_layer": 0.136}, "r2SCAN": {"vacuum_step_hafnia_less_silica_eV": -1.32, "slab_gap_eV": 3.92, "highest_filled_state_shares": {"O": 0.95, "Si": 0.0, "Hf": 0.03, "Ta": 0.02, "Dy": 0.0}, "lowest_empty_state_shares": {"O": 0.36, "Si": 0.0, "Hf": 0.08, "Ta": 0.55, "Dy": 0.0}, "threshold_shift_V": 0.354, "largest_force_left_eV_per_angstrom": 0.09, "dopants": {"Dy": {"effective_coordination_number": 4.49, "oxygen_bond_angstrom": 2.207, "share_of_its_oxygens_on_Si": 0.4, "share_of_its_oxygens_on_Hf": 0.2}, "Ta": {"effective_coordination_number": 4.79, "oxygen_bond_angstrom": 1.923, "share_of_its_oxygens_on_Si": 0.33, "share_of_its_oxygens_on_Hf": 0.48}}, "Si_O_Si_bridges": 41, "oxygens_on_one_Si": 14, "O_O_bonds": 0}, "HSE06_on_that_structure": {"vacuum_step_hafnia_less_silica_eV": -1.422, "slab_gap_eV": 5.065}, "structure_from_the_learned_potentials": {"cell_angstrom": [10.5, 10.5, 30.0], "elements": "O Si Si Si O O O Si O O O O O O O Si O O Si Si O O Si O O Si O O Si O Si O Si O Si O O O Si O O O O O Si Si O O O Si O O O O Si O O Si O O O O O Si O Si O Si Si Si O O O O Hf O O O Hf Hf O Hf O Hf Hf O O Hf O O O O Hf O O O O Hf Hf O O O Hf O O Hf O O O O Hf O Hf Hf O O Hf Hf Hf O O O O O O O O O Hf O O Hf Hf Hf Hf O O O O Hf O O O O O Ta O O O O Ta Ta O O O O O O O O Dy O O Ta Dy O O Ta O Ta", "tags": "00010101100101010011101101110001011110000001000010010101011110101100010112121211111222221212111212222222112122211212121121221211112122121122211111111111111111111111111111", "positions_angstrom": [[7.743, 0.365, 5.827], [9.655, 6.299, 8.446], [7.18, 1.645, 6.702], [8.524, 6.475, 11.395], [1.966, 5.513, 6.029], [1.593, 2.718, 12.802], [10.245, 7.582, 7.661], [2.835, 9.771, 10.486], [5.407, 0.96, 12.144], [6.762, 8.245, 5.632], [7.498, 1.3, 8.28], [0.216, 1.947, 10.949], [8.402, 5.485, 7.795], [6.265, 8.962, 12.652], [0.429, 5.288, 8.367], [0.242, 1.831, 12.554], [3.124, 0.401, 7.053], [3.268, 7.054, 7.791], [1.466, 9.475, 13.161], [2.724, 3.752, 13.292], [6.968, 6.265, 11.138], [9.973, 4.476, 6.075], [7.46, 8.223, 13.553], [6.694, 6.862, 14.005], [5.882, 6.712, 7.62], [1.848, 6.595, 14.379], [8.65, 7.735, 12.501], [6.984, 10.11, 10.424], [1.796, 0.036, 7.923], [5.55, 1.588, 6.502], [4.544, 6.226, 8.378], [1.956, 9.077, 11.661], [3.195, 3.532, 8.47], [9.318, 6.729, 9.988], [8.435, 3.871, 12.9], [9.108, 5.056, 12.025], [3.596, 2.719, 14.303], [1.057, 1.199, 8.818], [6.973, 10.341, 8.829], [4.412, 6.795, 5.493], [4.245, 4.676, 7.995], [9.366, 8.758, 5.641], [4.045, 2.17, 8.578], [4.108, 4.073, 12.394], [7.913, 9.271, 6.221], [8.308, 4.665, 6.398], [7.144, 5.593, 5.594], [2.264, 9.379, 8.969], [3.203, 2.412, 18.868], [2.872, 6.86, 6.213], [5.365, 10.351, 8.471], [4.51, 6.362, 9.982], [7.734, 9.245, 7.87], [4.39, 9.373, 10.863], [6.051, 6.814, 6.008], [2.369, 3.388, 9.917], [7.751, 3.126, 6.372], [5.76, 9.987, 11.508], [2.7, 0.879, 10.753], [2.559, 10.143, 14.181], [1.159, 7.958, 13.759], [1.903, 3.441, 7.458], [9.386, 2.552, 13.068], [0.908, 4.65, 6.935], [1.979, 5.19, 13.498], [8.089, 9.927, 16.297], [0.64, 10.018, 6.952], [0.274, 8.526, 6.461], [4.538, 0.976, 7.62], [1.612, 1.948, 10.128], [1.712, 7.989, 5.823], [9.38, 0.434, 16.189], [3.733, 4.58, 17.165], [2.264, 5.813, 22.686], [9.869, 2.276, 20.334], [10.237, 2.318, 22.479], [8.563, 5.789, 18.581], [2.265, 9.314, 22.689], [4.74, 2.331, 20.421], [4.609, 5.941, 20.479], [5.942, 2.384, 18.714], [10.01, 5.942, 20.125], [4.1, 1.118, 16.388], [3.731, 9.312, 24.086], [6.395, 0.569, 22.984], [7.51, 2.32, 22.687], [4.982, 5.818, 22.502], [6.395, 7.567, 22.985], [0.82, 0.653, 20.857], [5.026, 0.566, 24.459], [5.325, 4.873, 15.074], [7.841, 4.069, 24.503], [10.014, 9.28, 20.426], [6.205, 3.939, 20.832], [1.011, 3.869, 20.839], [7.508, 9.319, 22.689], [5.978, 5.789, 19.03], [3.73, 2.312, 24.086], [8.987, 2.317, 24.067], [10.28, 7.568, 24.434], [7.839, 0.57, 24.502], [10.236, 5.817, 22.479], [3.73, 5.812, 24.084], [4.982, 9.318, 22.503], [0.82, 7.514, 20.819], [2.122, 0.576, 19.179], [2.582, 7.562, 24.502], [7.025, 4.246, 16.991], [2.583, 4.062, 24.502], [5.026, 7.564, 24.459], [1.151, 0.563, 22.967], [0.311, 7.043, 18.306], [2.153, 7.824, 19.011], [1.151, 4.062, 22.964], [6.156, 9.328, 18.962], [2.582, 0.562, 24.507], [7.362, 4.112, 19.092], [8.987, 5.816, 24.067], [10.357, 2.008, 16.862], [3.197, 7.359, 17.344], [10.281, 4.064, 24.435], [8.536, 2.349, 18.66], [10.278, 0.567, 24.435], [5.026, 4.066, 24.46], [6.093, 7.577, 20.814], [4.983, 2.319, 22.503], [6.131, 0.678, 20.764], [3.644, 4.051, 20.704], [4.738, 9.393, 20.397], [2.777, 5.809, 19.352], [2.265, 2.311, 22.688], [7.172, 7.544, 18.825], [1.15, 7.564, 22.964], [8.986, 9.317, 24.067], [7.164, 0.678, 18.862], [7.51, 5.818, 22.687], [8.806, 0.376, 20.142], [8.936, 4.137, 20.484], [7.841, 7.567, 24.501], [6.395, 4.068, 22.985], [10.236, 9.317, 22.479], [3.579, 0.647, 20.684], [8.75, 7.704, 20.188], [6.01, 6.86, 16.724], [6.914, 3.479, 12.322], [10.176, 5.747, 16.982], [3.43, 6.846, 14.693], [3.572, 7.715, 20.579], [0.539, 4.754, 18.617], [6.949, 0.465, 16.868], [5.421, 2.579, 13.104], [2.532, 1.043, 15.511], [7.866, 9.186, 14.809], [0.823, 9.457, 18.986], [1.013, 6.173, 15.696], [3.356, 9.513, 18.837], [8.231, 8.858, 17.542], [6.199, 2.165, 14.633], [0.679, 2.191, 18.771], [8.118, 4.418, 14.368], [5.231, 2.947, 16.528], [1.581, 0.54, 17.045], [0.384, 0.25, 13.04], [4.24, 6.208, 16.369], [5.124, 6.201, 11.964], [9.846, 3.934, 16.58], [1.209, 2.412, 15.431], [2.177, 4.011, 19.317], [8.711, 6.502, 16.059], [7.122, 5.521, 15.534]]}, "structure_after_r2SCAN": {"cell_angstrom": [10.5, 10.5, 30.0], "elements": "O Si Si Si O O O Si O O O O O O O Si O O Si Si O O Si O O Si O O Si O Si O Si O Si O O O Si O O O O O Si Si O O O Si O O O O Si O O Si O O O O O Si O Si O Si Si Si O O O O Hf O O O Hf Hf O Hf O Hf Hf O O Hf O O O O Hf O O O O Hf Hf O O O Hf O O Hf O O O O Hf O Hf Hf O O Hf Hf Hf O O O O O O O O O Hf O O Hf Hf Hf Hf O O O O Hf O O O O O Ta O O O O Ta Ta O O O O O O O O Dy O O Ta Dy O O Ta O Ta", "tags": "00010101100101010011101101110001011110000001000010010101011110101100010112121211111222221212111212222222112122211212121121221211112122121122211111111111111111111111111111", "positions_angstrom": [[7.743, 0.365, 5.827], [9.655, 6.299, 8.446], [7.18, 1.645, 6.702], [8.559, 6.359, 11.373], [1.966, 5.513, 6.029], [1.776, 2.594, 12.688], [10.245, 7.582, 7.661], [2.873, 9.752, 10.457], [5.45, 0.867, 12.165], [6.762, 8.245, 5.632], [7.498, 1.3, 8.28], [0.241, 1.887, 10.958], [8.402, 5.485, 7.795], [6.298, 8.835, 12.56], [0.429, 5.288, 8.367], [0.37, 1.756, 12.555], [3.124, 0.401, 7.053], [3.268, 7.054, 7.791], [1.558, 9.392, 13.112], [2.858, 3.672, 13.195], [7.001, 6.087, 11.203], [9.973, 4.476, 6.075], [7.525, 8.153, 13.465], [6.74, 6.824, 13.954], [5.882, 6.712, 7.62], [1.958, 6.504, 14.22], [8.713, 7.632, 12.447], [7.016, 10.096, 10.414], [1.796, 0.036, 7.923], [5.55, 1.588, 6.502], [4.544, 6.226, 8.378], [2.007, 9.014, 11.605], [3.195, 3.532, 8.47], [9.305, 6.715, 9.97], [8.57, 3.762, 12.807], [9.236, 4.95, 11.926], [3.718, 2.673, 14.246], [1.057, 1.199, 8.818], [6.973, 10.341, 8.829], [4.412, 6.795, 5.493], [4.245, 4.676, 7.995], [9.366, 8.758, 5.641], [4.045, 2.17, 8.578], [4.254, 4.023, 12.332], [7.913, 9.271, 6.221], [8.308, 4.665, 6.398], [7.144, 5.593, 5.594], [2.264, 9.379, 8.969], [3.398, 2.406, 18.675], [2.872, 6.86, 6.213], [5.365, 10.351, 8.471], [4.532, 6.384, 9.978], [7.734, 9.245, 7.87], [4.422, 9.341, 10.821], [6.051, 6.814, 6.008], [2.374, 3.38, 9.918], [7.751, 3.126, 6.372], [5.788, 9.925, 11.48], [2.734, 0.854, 10.723], [2.709, 10.021, 14.086], [1.232, 7.869, 13.672], [1.903, 3.441, 7.458], [9.562, 2.507, 13.129], [0.908, 4.65, 6.935], [2.058, 5.09, 13.352], [8.257, 9.85, 16.152], [0.64, 10.018, 6.952], [0.274, 8.526, 6.461], [4.538, 0.976, 7.62], [1.634, 1.929, 10.128], [1.712, 7.989, 5.823], [9.556, 0.343, 16.057], [3.815, 4.587, 17.016], [2.446, 5.796, 22.518], [10.07, 2.265, 20.167], [10.419, 2.3, 22.311], [8.754, 5.754, 18.401], [2.447, 9.296, 22.521], [4.914, 2.317, 20.263], [4.795, 5.93, 20.324], [6.116, 2.366, 18.561], [10.21, 5.928, 19.956], [4.259, 1.046, 16.255], [3.913, 9.295, 23.918], [6.577, 0.552, 22.816], [7.692, 2.303, 22.519], [5.164, 5.801, 22.334], [6.577, 7.55, 22.816], [1.008, 0.63, 20.688], [5.208, 0.549, 24.291], [5.43, 4.812, 14.944], [8.023, 4.052, 24.335], [10.21, 9.259, 20.264], [6.386, 3.913, 20.671], [1.209, 3.845, 20.661], [7.69, 9.302, 22.521], [6.174, 5.768, 18.894], [3.912, 2.294, 23.918], [9.169, 2.3, 23.899], [10.462, 7.55, 24.266], [8.021, 0.553, 24.334], [10.418, 5.799, 22.311], [3.912, 5.795, 23.916], [5.164, 9.3, 22.335], [1.012, 7.491, 20.648], [2.313, 0.551, 19.005], [2.764, 7.544, 24.334], [7.14, 4.207, 16.867], [2.765, 4.045, 24.334], [5.208, 7.546, 24.291], [1.333, 0.545, 22.799], [0.496, 7.001, 18.143], [2.342, 7.803, 18.815], [1.333, 4.045, 22.796], [6.38, 9.306, 18.829], [2.764, 0.545, 24.339], [7.543, 4.089, 18.938], [9.169, 5.799, 23.898], [10.511, 1.947, 16.708], [3.293, 7.368, 17.087], [10.463, 4.047, 24.267], [8.719, 2.331, 18.504], [10.46, 0.55, 24.267], [5.208, 4.049, 24.292], [6.27, 7.558, 20.664], [5.165, 2.302, 22.335], [6.313, 0.67, 20.606], [3.823, 4.037, 20.541], [4.928, 9.373, 20.227], [2.984, 5.806, 19.174], [2.447, 2.294, 22.52], [7.37, 7.518, 18.674], [1.332, 7.546, 22.796], [9.168, 9.3, 23.899], [7.346, 0.681, 18.716], [7.692, 5.8, 22.519], [9.003, 0.346, 19.957], [9.136, 4.122, 20.313], [8.023, 7.55, 24.333], [6.577, 4.051, 22.817], [10.418, 9.3, 22.311], [3.761, 0.633, 20.506], [8.95, 7.678, 20.018], [6.101, 6.807, 16.59], [7.12, 3.248, 12.188], [10.316, 5.69, 16.835], [3.565, 6.763, 14.43], [3.758, 7.702, 20.399], [0.723, 4.71, 18.443], [7.136, 0.381, 16.752], [5.574, 2.532, 13.031], [2.706, 0.977, 15.358], [7.975, 9.16, 14.658], [1.02, 9.429, 18.824], [1.196, 6.075, 15.571], [3.558, 9.49, 18.659], [8.403, 8.722, 17.334], [6.32, 2.159, 14.582], [0.856, 2.149, 18.598], [8.166, 4.37, 14.229], [5.304, 2.937, 16.426], [1.745, 0.493, 16.893], [0.492, 0.176, 13.037], [4.348, 6.182, 16.164], [5.126, 6.229, 11.984], [9.995, 3.88, 16.425], [1.343, 2.33, 15.274], [2.383, 4.014, 19.132], [8.866, 6.432, 15.864], [7.244, 5.481, 15.421]]}, "notes_on_the_results": {"known_limit": "Where our DFT code holds a lanthanide's 4f shell in the core, it uses pslibrary's PAW files with an added f projector. That projector was set by agreement with VASP, so a repeat in VASP isn't wholly independent. "}, "run_times": ["melt and quench of 2 cells with the learned potential PET-MAD, 64 runs (170 atoms): 2,599 to 6,915 s each on 4 vCPUs (AMD EPYC, Intel Xeon).", "r²SCAN relaxation in our DFT code, 128 runs (170 atoms): 125 to 1,267 s each on 16 vCPUs (AMD EPYC, Intel Xeon).", "HSE06 single point in our DFT code, 4 runs (170 atoms): 543 to 1,200 s each on 16 vCPUs (AMD EPYC, Intel Xeon)."]}